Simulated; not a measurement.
{"formula": "Al5As3S3", "space_group": "Pmm2", "property": "point defect", "of": {"defect": "F on S's site", "site": ["S", "1b", 0, 0.5, 0.8066]}, "method": {"name": "r²SCAN supercell at one k-point, searched from several starting structures in PBEsol, corrected for its size, and set against HSE06's band edges", "program": "VASP 6.6.1, with our DFT code for the band edges and the permittivity, and pydefect 0.10.1 for the correction"}, "notes": ["Charges from +1 to −1 were calculated, in a supercell of 55 atoms whose images lie 9.6 Å apart. There, at one mean-value k-point, away from Γ, VASP relaxed eleven defect structures with PBEsol, and then, with r²SCAN, the best at each charge that the defect held. A relaxation stops, often at its first step in the second functional, once it is predicted to gain under 4 meV more in the first or 8 meV in the second, and that gain is counted. One that runs out of steps may have up to 50 meV left. The size correction (after Kumagai and Oba) uses a static permittivity of 8.0 to 9.6 by axis. Of two sites it is on the one that is lowest at a charge of +1, by 0.69 eV in PBEsol. Its other charges were started only there, and on another site its levels may differ.", "Only the nearest neighbours are listed, so longer bonds may be left out.", "The remaining notes are on the crystal's structure and ground state.", "The gap in r²SCAN is typically 20 to 30% too narrow, by our tests."], "caution": "Some of these results are doubtful; see the notes after them.", "values": {"host_band_gap_eV": 2.31, "stable_charges": [1, -1], "further_charges_may_be_stable": true, "transition_levels": [{"charges": "+1/-1", "above_valence_band_eV": 2.04, "below_conduction_band_eV": 0.26}], "formation_energy_with_fermi_level_at_valence_band_top_eV": {"+1": -0.63, "-1": 3.46}, "formation_energy_with_fermi_level_in_mid_gap_eV": 0.52, "growth_for_these_energies": {"favours_the_defect": "most", "chemical_potentials_from_elements_at_0_K_eV": {"F": -5.16, "S": -2.07}, "in_equilibrium_with": ["the phases into which the crystal would decompose, in its place", "elemental Al", "solid Al₂S₃ from the Materials Project", "solid AlF₃ from the Materials Project"]}}, "structure": {"cell": {"a": 3.878, "b": 11.617, "c": 5.583}, "sites": [["Al", "1a", 0, 0, 0], ["Al", "2g", 0, 0.3462, 0.0311], ["Al", "2h", 0.5, 0.1755, 0.5045], ["As", "1c", 0.5, 0, 0.2621], ["As", "2g", 0, 0.178, 0.7641], ["S", "1b", 0, 0.5, 0.8066], ["S", "2h", 0.5, 0.3367, 0.2687]], "relaxed_in": "r²SCAN", "starting_structure": "a calculated one, made by putting other elements into a structure from the Materials Project or the Crystallography Open Database and relaxing it with the learned potential PET-OMat"}, "ground_state": {"method": "r²SCAN", "program": "our DFT code", "energy_above_hull_meV_per_atom": 25, "magnetic_order": "none"}, "notes_on_the_results": {"notes": ["Aligned by the mean electrostatic potential, HSE06's valence-band top lies 0.27 eV below r²SCAN's, and its conduction-band bottom 0.07 eV above r²SCAN's, whose gap is 1.97 eV with the supercell's settings. Unless it is said below, a deep level stays put while those edges move, so its depth changes by that edge's shift.", "The level (+1/−1) takes more than one electron at once, but there the charge 0 lies 0.08 eV higher with its electron self-trapped (and its self-interaction taken out), so near that a negative U isn't shown.", "At a charge of +1, it has 2 Al at 1.85 Å, where S had 2 Al at 2.18 Å, and lies 0.9 Å off the site. At a charge of −1, it has 1 Al at 1.70 Å, where S had 2 Al at 2.18 Å (of which 1 Al is now 3.12 Å away), and lies 1.2 Å off the site.", "These energies put the crystal 25 meV per atom above its competing phases of other formulas, which is within the functional's error, so it is taken as level with them, which narrows the chemical potentials' range or fixes them.", "The following capture's numbers are only for information, and aren't settled, since one of its two states is never stable. At a charge of 0 the defect can capture a hole from the valence-band top, which frees 2.13 eV. The atoms then move, by 2.0 amu^½ Å in mass-weighted distance, and give 0.36 eV to phonons, so the emission peaks at 1.76 eV. Of that relaxation, 0.09 eV is the correction for the cell's size, mostly for the ions' polarisation beyond it. The motion and its forces are only those within the cell. By the forces that set off that motion, the phonons' mean energy is 42 meV, and so the Huang–Rhys factor is 8.6. That makes the band 0.29 eV wide at half its height in the cold, and 0.36 eV at 300 K. The two states' parabolas cross 2.1 eV up, which is the classical barrier to capture without light. Any error in HSE06's gap passes into these energies. This capture is at the level (+1/0), 2.13 eV above the valence-band top and 0.18 eV below the conduction-band bottom. That isn't among the levels above, since the state at a charge of 0 misses being stable by 0.08 eV where it comes nearest. In that state the electron traps itself. 28% of its orbital is on one Al, with 21% in all on two As, 18% in all on two more Al and 6% on one F, up to 5.5 Å away. The first Al's bond to F, of 1.85 Å, lengthens by 0.02 Å, its 2 bonds to S, of 2.30 Å, lengthen by 0.07 Å, and its bond to As, of 2.47 Å, hardly changes. The Al moves 0.20 Å relative to those neighbours.", "With the Fermi level at the valence-band top, the formation energy is 1.50 eV at a charge of 0. By these runs that charge is never stable.", "F₂ is taken as no richer than at 1000 K and 1 bar, and all else is at 0 K. With the Fermi level less than 0.63 eV above the valence-band top its energy is below zero, so it would form until it had pushed the Fermi level back."], "on_the_method": {"known_error": "Twenty donors' levels were 0.15 eV from measured ones on average, but the seven deeper than 0.1 eV were 0.4 off and the worst 1.4; formation energies were 0.5 eV off for Schottky and Frenkel pairs, nearly all in halides, and a like calculation of neutral oxygen vacancies was 0.8 eV off."}}, "run_times": {"this_property": ["Our DFT code, r²SCAN single point (11 atoms, 32 k-points): 7 s on 4 vCPUs (AMD EPYC).", "Our DFT code, HSE06 single point with band energies (11 atoms, 32 k-points, bands at 4 k-points): 83 s on 16 vCPUs (AMD EPYC).", "Our DFT code, r²SCAN single point with band energies (11 atoms, 72 k-points, bands at 4 k-points): 14 s on 4 vCPUs (AMD EPYC).", "Our DFT code, r²SCAN DFPT Γ-point phonons, permittivity and Born charges with their ground state (11 atoms, 64 k-points, further k-points of its own for the field's response): 47 s on 16 vCPUs (AMD EPYC).", "pydefect, finite-size charge corrections, 13 runs: 2 to 4 s each on 4 vCPUs, summing to 30 s.", "Its runs, timed or not, include those on the perfect crystal, and any on an element, but not those behind its hull of competing phases."]}}